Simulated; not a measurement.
{"material": "amorphous Ge₀.₆Si₀.₄O₂ on Si", "family": "amorphous insulators on silicon, germanium and other cubic channels", "design": {"channel": "Si", "host": "Ge", "guest": "Si", "share": 0.4, "nitrogen": 0}, "what": "one periodic stack of amorphous Ge₀.₆Si₀.₄O₂ and Si(001), with two interfaces", "formula": "Ge25O100Si105", "method": "A stack is periodic, with two abrupt interfaces on Si(001), and has no native oxide, interlayer, hydrogen or fixed charge. The insulator has just enough extra anions to take the electrons of the faces' cut bonds. The insulator was melted and quenched between the faces by the learned potential PET-MAD, with every mass set to 25 u, under restraints that keep the channel whole, its back bonds free of anions, the anions apart and the film unpolarised. Then r²SCAN relaxed it for up to about eight steps at one k-point, with the channel's inner planes held, and lined up the two sides by the potentials at their atoms. The insulator's edges are medians over 6 cells of the glass alone, which PET-MAD quenched and r²SCAN relaxed. They are from PBE0 with 1/ε∞ of exact exchange, in one snapshot of PET-MAD's zero-point and 300 K vibrations. The channel's edges are HSE06's at r²SCAN's lattice, with the valence edge raised as spin–orbit coupling raises r²SCAN's. The code is our DFT code, but for the channel's lattice and spin–orbit shift and the glass's ε∞, which are VASP's.", "check_against_measurements": {"summary": "This method failed its check, against internal photoemission from one group on 12 channels and photoemission from seven groups on silicon. Between channels, a change in the insulator's conduction edge over the channel's valence edge was 0.68 eV off (root mean square), where 0.5 was allowed and predicting no change gives 0.70. A change of insulator was 0.69 eV off for electrons, against 0.64, and 0.87 for holes, against 0.92. Without silica, both were about twice as far off as predicting no change. Against internal photoemission, the conduction edges of insulators other than silica lay 0.5 eV too low on silicon, on average, and 0.5 eV too high on germanium. Barriers for holes were 0.7 eV too high on average, and Al₂O₃'s and HfO₂'s on silicon 0.9 to 2.3 eV too high. Nine of the alloy channels weren't compared, SiGe among them. The channel's gap, which the barrier for electrons subtracts, is unchecked, as are the density, the permittivity and the bonds.", "properties": {}}, "caveats": ["The potential feels no long-range field, and it sets where the ions near the interface end up, and so the interface's dipole. Melting eight pairs again in r²SCAN moved their mean barriers by up to 0.7 eV, and the standard errors leave that out.", "A stack has a gap if r²SCAN gives it over 0.3 eV at its one k-point. The others are averaged in, and the mean is unsound if they are the majority.", "By our own rule, a cell is partly crystallised if its cations' strongest Bragg peak is over half a perfect crystal's. Glassy ones have 0.15 to 0.4 of it, and some lie between.", "The hybrid's gaps of these glasses can miss those of real films by about 2 eV either way. Silica's is 9.9 eV against a measured 8.9 (Afanas'ev and Stesmans, 2000)."], "this_stack": {"electron_barrier_ev": null, "hole_barrier_ev": null, "r2scan_gap_at_one_k_point_ev": 0.127}, "mean_of_all_stacks": {"electron_barrier_ev": null, "hole_barrier_ev": null, "percent_with_a_gap": 0.0}, "partly_crystallised": false, "strongest_bragg_peak_of_the_cations": 0.178, "mean_atom_of_the_channel_faces": {"bonds_to_insulator_anions": 2.062, "bonds_to_insulator_cations": 0.0, "bonds_along_the_face": 0.0, "share_with_under_four_bonds": 0.0}, "largest_force_left_ev_angstrom": 0.08, "quench_ps": 13.8, "structure_from_learned_potential": {"lattice_angstrom": [[10.88, 0.0, 0.0], [0.0, 10.88, 0.0], [0.0, 0.0, 32.802]], "sites_fractional": [["Si", 0.9763, 0.9955, 0.4147], ["Si", 0.2751, 0.2908, 0.4179], ["Si", 0.9662, 0.4848, 0.4221], ["Si", 0.2773, 0.7706, 0.415], ["Si", 0.4893, 0.9714, 0.4175], ["Si", 0.7717, 0.2704, 0.4068], ["Si", 0.4967, 0.4902, 0.414], ["Si", 0.7753, 0.782, 0.4131], ["Si", 0.1218, 0.3866, 0.3785], ["Si", 0.3782, 0.1288, 0.3799], ["Si", 0.1275, 0.8813, 0.3769], ["Si", 0.3835, 0.631, 0.3734], ["Si", 0.6273, 0.381, 0.3699], ["Si", 0.8808, 0.1287, 0.369], ["Si", 0.6267, 0.8774, 0.372], ["Si", 0.8793, 0.6304, 0.3756], ["Si", 0.0089, 0.2576, 0.3321], ["Si", 0.253, 0.0058, 0.3346], ["Si", 0.006, 0.7531, 0.3335], ["Si", 0.2505, 0.5046, 0.3338], ["Si", 0.4995, 0.2481, 0.3329], ["Si", 0.7505, 0.0028, 0.3307], ["Si", 0.5038, 0.7523, 0.3308], ["Si", 0.755, 0.5074, 0.3316], ["Si", 0.125, 0.125, 0.2902], ["Si", 0.375, 0.375, 0.2902], ["Si", 0.125, 0.625, 0.2902], ["Si", 0.375, 0.875, 0.2902], ["Si", 0.625, 0.125, 0.2902], ["Si", 0.875, 0.375, 0.2902], ["Si", 0.625, 0.625, 0.2902], ["Si", 0.875, 0.875, 0.2902], ["Si", 0.0, 0.0, 0.2488], ["Si", 0.25, 0.25, 0.2488], ["Si", 0.0, 0.5, 0.2488], ["Si", 0.25, 0.75, 0.2488], ["Si", 0.5, 0.0, 0.2488], ["Si", 0.75, 0.25, 0.2488], ["Si", 0.5, 0.5, 0.2488], ["Si", 0.75, 0.75, 0.2488], ["Si", 0.125, 0.375, 0.2073], ["Si", 0.375, 0.125, 0.2073], ["Si", 0.125, 0.875, 0.2073], ["Si", 0.375, 0.625, 0.2073], ["Si", 0.625, 0.375, 0.2073], ["Si", 0.875, 0.125, 0.2073], ["Si", 0.625, 0.875, 0.2073], ["Si", 0.875, 0.625, 0.2073], ["Si", 0.0, 0.25, 0.1658], ["Si", 0.25, 0.0, 0.1658], ["Si", 0.0, 0.75, 0.1658], ["Si", 0.25, 0.5, 0.1658], ["Si", 0.5, 0.25, 0.1658], ["Si", 0.75, 0.0, 0.1658], ["Si", 0.5, 0.75, 0.1658], ["Si", 0.75, 0.5, 0.1658], ["Si", 0.125, 0.125, 0.1244], ["Si", 0.375, 0.375, 0.1244], ["Si", 0.125, 0.625, 0.1244], ["Si", 0.375, 0.875, 0.1244], ["Si", 0.625, 0.125, 0.1244], ["Si", 0.875, 0.375, 0.1244], ["Si", 0.625, 0.625, 0.1244], ["Si", 0.875, 0.875, 0.1244], ["Si", 0.9958, 0.0052, 0.0827], ["Si", 0.2484, 0.251, 0.0825], ["Si", 0.998, 0.5015, 0.0816], ["Si", 0.2468, 0.7517, 0.082], ["Si", 0.4964, 0.003, 0.0815], ["Si", 0.7519, 0.2487, 0.0823], ["Si", 0.4935, 0.5048, 0.0849], ["Si", 0.7467, 0.7517, 0.083], ["Si", 0.1221, 0.3733, 0.0406], ["Si", 0.3714, 0.1281, 0.039], ["Si", 0.1243, 0.8844, 0.0415], ["Si", 0.3619, 0.6155, 0.0425], ["Si", 0.6194, 0.3775, 0.0465], ["Si", 0.8716, 0.1248, 0.0381], ["Si", 0.6203, 0.8755, 0.041], ["Si", 0.8666, 0.6239, 0.0406], ["Si", 0.0205, 0.2254, 0.995], ["Si", 0.2313, 0.0202, 0.9953], ["Si", 0.9682, 0.7834, 0.0057], ["Si", 0.2587, 0.4603, 0.9877], ["Si", 0.4838, 0.2791, 0.0021], ["Si", 0.7542, 0.9843, 0.9956], ["Si", 0.5111, 0.7213, 0.0047], ["Si", 0.7141, 0.5127, 0.0016], ["O", 0.2921, 0.9636, 0.9533], ["O", 0.3945, 0.7117, 0.8195], ["O", 0.407, 0.8854, 0.7548], ["O", 0.505, 0.3521, 0.8614], ["Ge", 0.5695, 0.4962, 0.5145], ["O", 0.0595, 0.8627, 0.4926], ["O", 0.8978, 0.1942, 0.8454], ["Ge", 0.0446, 0.1211, 0.6803], ["O", 0.3347, 0.2479, 0.9104], ["O", 0.1898, 0.7349, 0.6114], ["O", 0.4788, 0.8884, 0.8888], ["O", 0.8913, 0.4056, 0.8941], ["Ge", 0.6443, 0.2361, 0.4897], ["O", 0.5596, 0.2223, 0.9648], ["O", 0.6208, 0.9483, 0.6536], ["Ge", 0.5541, 0.3479, 0.6742], ["Ge", 0.5258, 0.8267, 0.641], ["Si", 0.9613, 0.5659, 0.518], ["O", 0.7982, 0.9506, 0.8525], ["O", 0.4621, 0.655, 0.7456], ["O", 0.229, 0.7013, 0.4567], ["Ge", 0.7914, 0.236, 0.7145], ["Ge", 0.3717, 0.8491, 0.9268], ["O", 0.0996, 0.2407, 0.5799], ["O", 0.6206, 0.7124, 0.6209], ["O", 0.4653, 0.9834, 0.5317], ["Si", 0.7833, 0.4798, 0.9155], ["O", 0.72, 0.1934, 0.4453], ["Si", 0.0933, 0.6836, 0.7283], ["Si", 0.9712, 0.9089, 0.7502], ["O", 0.0111, 0.0153, 0.7182], ["Ge", 0.0704, 0.397, 0.5872], ["O", 0.6789, 0.1258, 0.8007], ["Si", 0.9216, 0.9627, 0.8832], ["O", 0.2848, 0.8091, 0.5346], ["O", 0.2427, 0.2858, 0.4673], ["O", 0.9224, 0.0746, 0.9136], ["O", 0.4054, 0.6346, 0.5931], ["O", 0.4272, 0.7816, 0.6796], ["O", 0.4102, 0.316, 0.697], ["O", 0.6857, 0.3803, 0.506], ["Ge", 0.6242, 0.8173, 0.8786], ["Si", 0.0905, 0.0944, 0.5853], ["O", 0.5553, 0.5417, 0.8135], ["Ge", 0.7287, 0.9769, 0.8057], ["Si", 0.3319, 0.1907, 0.7076], ["Ge", 0.1851, 0.4609, 0.7681], ["O", 0.4674, 0.7791, 0.9617], ["O", 0.1687, 0.377, 0.958], ["O", 0.083, 0.2489, 0.8877], ["O", 0.0392, 0.7281, 0.9661], ["Ge", 0.9578, 0.7016, 0.9208], ["O", 0.4869, 0.2309, 0.4767], ["Ge", 0.9159, 0.2398, 0.9015], ["Ge", 0.2632, 0.5855, 0.6097], ["O", 0.0237, 0.0477, 0.5433], ["Ge", 0.147, 0.9679, 0.8226], ["O", 0.3817, 0.3948, 0.4178], ["O", 0.2249, 0.0403, 0.4959], ["O", 0.9185, 0.2221, 0.6801], ["O", 0.5802, 0.2148, 0.6439], ["O", 0.8903, 0.837, 0.907], ["O", 0.6896, 0.8694, 0.5192], ["O", 0.0646, 0.6273, 0.8909], ["O", 0.0948, 0.594, 0.7686], ["Ge", 0.2856, 0.8397, 0.5871], ["Si", 0.4377, 0.5964, 0.7907], ["O", 0.6707, 0.1086, 0.5209], ["O", 0.2309, 0.0132, 0.5798], ["O", 0.0138, 0.0662, 0.4578], ["O", 0.3519, 0.1965, 0.8334], ["O", 0.3787, 0.8742, 0.4283], ["Si", 0.4326, 0.2289, 0.8741], ["O", 0.6154, 0.6218, 0.9914], ["Ge", 0.3289, 0.0622, 0.5357], ["O", 0.1261, 0.1212, 0.9835], ["O", 0.7417, 0.2318, 0.9088], ["O", 0.3914, 0.3889, 0.9872], ["Si", 0.7182, 0.7274, 0.505], ["O", 0.0413, 0.0549, 0.6296], ["Ge", 0.1686, 0.7501, 0.503], ["O", 0.6935, 0.106, 0.7126], ["O", 0.7341, 0.4342, 0.9603], ["O", 0.8278, 0.617, 0.9292], ["Si", 0.6357, 0.1533, 0.9288], ["Si", 0.0776, 0.0092, 0.4984], ["Ge", 0.7951, 0.2415, 0.81], ["O", 0.5323, 0.13, 0.8924], ["O", 0.087, 0.6399, 0.5287], ["O", 0.5564, 0.5214, 0.4568], ["O", 0.7272, 0.7267, 0.4558], ["O", 0.2603, 0.5897, 0.9615], ["O", 0.4232, 0.0766, 0.6941], ["Si", 0.2439, 0.2141, 0.7999], ["Si", 0.5988, 0.9832, 0.5082], ["O", 0.1992, 0.171, 0.6832], ["Si", 0.1303, 0.4759, 0.6763], ["O", 0.5665, 0.9856, 0.4598], ["O", 0.8317, 0.9278, 0.768], ["O", 0.8623, 0.88, 0.9895], ["O", 0.2054, 0.4768, 0.5756], ["Ge", 0.3664, 0.3093, 0.5014], ["O", 0.5332, 0.4906, 0.6526], ["O", 0.0609, 0.6009, 0.6885], ["O", 0.8698, 0.3717, 0.4232], ["O", 0.4222, 0.8928, 0.6058], ["O", 0.3349, 0.4936, 0.7831], ["O", 0.0757, 0.8837, 0.7844], ["O", 0.873, 0.8908, 0.4247], ["O", 0.276, 0.7525, 0.8994], ["O", 0.6911, 0.3602, 0.7033], ["O", 0.4094, 0.4539, 0.5169], ["O", 0.8429, 0.6581, 0.5218], ["Ge", 0.5516, 0.5708, 0.6071], ["O", 0.7135, 0.3747, 0.8174], ["O", 0.1607, 0.401, 0.7179], ["O", 0.1354, 0.1153, 0.805], ["O", 0.9605, 0.4528, 0.5517], ["O", 0.1618, 0.3398, 0.8008], ["O", 0.3406, 0.2181, 0.5451], ["O", 0.0575, 0.9385, 0.8644], ["O", 0.9416, 0.2708, 0.9578], ["Ge", 0.2146, 0.6078, 0.9098], ["O", 0.6023, 0.4736, 0.5701], ["Si", 0.3802, 0.7652, 0.7257], ["O", 0.2327, 0.7395, 0.7242], ["O", 0.9778, 0.5237, 0.4702], ["Ge", 0.5761, 0.0854, 0.6766], ["Ge", 0.1991, 0.3343, 0.907], ["O", 0.8637, 0.2546, 0.7611], ["O", 0.9797, 0.7787, 0.7265], ["O", 0.3083, 0.1931, 0.7558], ["O", 0.0475, 0.4121, 0.6401], ["O", 0.686, 0.0265, 0.9526], ["O", 0.5984, 0.6548, 0.52], ["O", 0.6701, 0.5095, 0.8841], ["Ge", 0.4223, 0.8653, 0.8077], ["O", 0.2629, 0.5153, 0.6568], ["Si", 0.6113, 0.4406, 0.845], ["O", 0.2534, 0.4739, 0.8835], ["O", 0.5893, 0.8858, 0.8178], ["O", 0.3041, 0.9434, 0.8317]]}, "structure_after_r2scan": {"lattice_angstrom": [[10.88, 0.0, 0.0], [0.0, 10.88, 0.0], [0.0, 0.0, 32.802]], "sites_fractional": [["Si", 0.9748, 0.9885, 0.4125], ["Si", 0.2739, 0.2859, 0.4161], ["Si", 0.9644, 0.4772, 0.4202], ["Si", 0.2767, 0.7642, 0.4129], ["Si", 0.4865, 0.964, 0.4166], ["Si", 0.7723, 0.2638, 0.4056], ["Si", 0.4946, 0.485, 0.4122], ["Si", 0.774, 0.7774, 0.4121], ["Si", 0.1206, 0.3826, 0.3777], ["Si", 0.3777, 0.1242, 0.3798], ["Si", 0.1267, 0.8762, 0.376], ["Si", 0.3831, 0.6263, 0.372], ["Si", 0.6268, 0.3754, 0.3699], ["Si", 0.8813, 0.1247, 0.3677], ["Si", 0.6254, 0.8736, 0.3715], ["Si", 0.8774, 0.6256, 0.3753], ["Si", 0.0077, 0.256, 0.3312], ["Si", 0.2521, 0.0032, 0.3341], ["Si", 0.0035, 0.7498, 0.333], ["Si", 0.2488, 0.5016, 0.3329], ["Si", 0.4978, 0.2452, 0.3325], ["Si", 0.7486, 0.0002, 0.3302], ["Si", 0.5024, 0.7503, 0.3301], ["Si", 0.7526, 0.5041, 0.3314], ["Si", 0.125, 0.125, 0.2902], ["Si", 0.375, 0.375, 0.2902], ["Si", 0.125, 0.625, 0.2902], ["Si", 0.375, 0.875, 0.2902], ["Si", 0.625, 0.125, 0.2902], ["Si", 0.875, 0.375, 0.2902], ["Si", 0.625, 0.625, 0.2902], ["Si", 0.875, 0.875, 0.2902], ["Si", 0.0, 0.0, 0.2488], ["Si", 0.25, 0.25, 0.2488], ["Si", 0.0, 0.5, 0.2488], ["Si", 0.25, 0.75, 0.2488], ["Si", 0.5, 0.0, 0.2488], ["Si", 0.75, 0.25, 0.2488], ["Si", 0.5, 0.5, 0.2488], ["Si", 0.75, 0.75, 0.2488], ["Si", 0.125, 0.375, 0.2073], ["Si", 0.375, 0.125, 0.2073], ["Si", 0.125, 0.875, 0.2073], ["Si", 0.375, 0.625, 0.2073], ["Si", 0.625, 0.375, 0.2073], ["Si", 0.875, 0.125, 0.2073], ["Si", 0.625, 0.875, 0.2073], ["Si", 0.875, 0.625, 0.2073], ["Si", 0.0, 0.25, 0.1658], ["Si", 0.25, 0.0, 0.1658], ["Si", 0.0, 0.75, 0.1658], ["Si", 0.25, 0.5, 0.1658], ["Si", 0.5, 0.25, 0.1658], ["Si", 0.75, 0.0, 0.1658], ["Si", 0.5, 0.75, 0.1658], ["Si", 0.75, 0.5, 0.1658], ["Si", 0.125, 0.125, 0.1244], ["Si", 0.375, 0.375, 0.1244], ["Si", 0.125, 0.625, 0.1244], ["Si", 0.375, 0.875, 0.1244], ["Si", 0.625, 0.125, 0.1244], ["Si", 0.875, 0.375, 0.1244], ["Si", 0.625, 0.625, 0.1244], ["Si", 0.875, 0.875, 0.1244], ["Si", 0.9974, 0.0036, 0.0823], ["Si", 0.2504, 0.2499, 0.0818], ["Si", 0.9996, 0.5011, 0.0814], ["Si", 0.2432, 0.7528, 0.0825], ["Si", 0.4972, 0.0021, 0.0815], ["Si", 0.754, 0.2467, 0.0824], ["Si", 0.4994, 0.4963, 0.085], ["Si", 0.7483, 0.7496, 0.083], ["Si", 0.1245, 0.3744, 0.0402], ["Si", 0.3746, 0.1266, 0.038], ["Si", 0.1244, 0.8813, 0.0404], ["Si", 0.3764, 0.6259, 0.047], ["Si", 0.6253, 0.3737, 0.0448], ["Si", 0.8745, 0.1258, 0.0379], ["Si", 0.6232, 0.8759, 0.0416], ["Si", 0.8687, 0.6223, 0.0403], ["Si", 0.0226, 0.2229, 0.9946], ["Si", 0.2332, 0.0174, 0.996], ["Si", 0.9671, 0.7811, 0.0049], ["Si", 0.2522, 0.4437, 0.9856], ["Si", 0.4862, 0.2783, 0.0013], ["Si", 0.7572, 0.9849, 0.9967], ["Si", 0.5192, 0.7216, 0.0048], ["Si", 0.7194, 0.512, 0.0009], ["O", 0.2906, 0.962, 0.953], ["O", 0.3994, 0.6992, 0.8149], ["O", 0.3936, 0.8719, 0.7496], ["O", 0.5126, 0.336, 0.8505], ["Ge", 0.5698, 0.4867, 0.5101], ["O", 0.0618, 0.8517, 0.4882], ["O", 0.897, 0.186, 0.8425], ["Ge", 0.0437, 0.0984, 0.6755], ["O", 0.342, 0.245, 0.9023], ["O", 0.1927, 0.7252, 0.6073], ["O", 0.4843, 0.8873, 0.8905], ["O", 0.8965, 0.4013, 0.8925], ["Ge", 0.6422, 0.2239, 0.4864], ["O", 0.5558, 0.2278, 0.9614], ["O", 0.6224, 0.9217, 0.6509], ["Ge", 0.5539, 0.3225, 0.6681], ["Ge", 0.5234, 0.8044, 0.6369], ["Si", 0.9612, 0.558, 0.5157], ["O", 0.7845, 0.9478, 0.8518], ["O", 0.4664, 0.6476, 0.7408], ["O", 0.2289, 0.6866, 0.4534], ["Ge", 0.7928, 0.2149, 0.7097], ["Ge", 0.3739, 0.8481, 0.9275], ["O", 0.1008, 0.2265, 0.5763], ["O", 0.6201, 0.6888, 0.6193], ["O", 0.4653, 0.9725, 0.5301], ["Si", 0.7841, 0.4729, 0.9127], ["O", 0.7199, 0.1798, 0.4427], ["Si", 0.0893, 0.6608, 0.7263], ["Si", 0.9701, 0.8908, 0.747], ["O", 0.0004, 0.989, 0.7112], ["Ge", 0.0712, 0.3829, 0.5831], ["O", 0.681, 0.1216, 0.7963], ["Si", 0.9155, 0.958, 0.8796], ["O", 0.2866, 0.7949, 0.5303], ["O", 0.2381, 0.2756, 0.4654], ["O", 0.9284, 0.0703, 0.9096], ["O", 0.4065, 0.6182, 0.5901], ["O", 0.4172, 0.7654, 0.6743], ["O", 0.4094, 0.2907, 0.6907], ["O", 0.6842, 0.3697, 0.5009], ["Ge", 0.6212, 0.809, 0.8761], ["Si", 0.0927, 0.0798, 0.581], ["O", 0.5644, 0.5348, 0.8086], ["Ge", 0.7246, 0.9712, 0.803], ["Si", 0.3338, 0.1654, 0.7026], ["Ge", 0.1964, 0.4426, 0.7634], ["O", 0.4641, 0.7756, 0.9632], ["O", 0.1795, 0.3549, 0.9541], ["O", 0.086, 0.2458, 0.8834], ["O", 0.0317, 0.7225, 0.9645], ["Ge", 0.9537, 0.7001, 0.9185], ["O", 0.4842, 0.2181, 0.4743], ["Ge", 0.9203, 0.2357, 0.8992], ["Ge", 0.262, 0.5746, 0.6058], ["O", 0.0261, 0.0331, 0.5395], ["Ge", 0.1461, 0.954, 0.8188], ["O", 0.3794, 0.3914, 0.42], ["O", 0.2274, 0.0278, 0.4924], ["O", 0.9208, 0.203, 0.6759], ["O", 0.5835, 0.1888, 0.6385], ["O", 0.8858, 0.8364, 0.9058], ["O", 0.689, 0.86, 0.5191], ["O", 0.067, 0.6287, 0.8902], ["O", 0.0994, 0.5705, 0.7664], ["Ge", 0.2881, 0.8288, 0.5821], ["Si", 0.4455, 0.5861, 0.7856], ["O", 0.6687, 0.1003, 0.5194], ["O", 0.2344, 0.002, 0.5761], ["O", 0.0142, 0.0599, 0.4554], ["O", 0.3668, 0.1691, 0.8277], ["O", 0.3764, 0.867, 0.4286], ["Si", 0.4431, 0.2164, 0.8678], ["O", 0.6199, 0.6206, 0.9906], ["Ge", 0.331, 0.0551, 0.5317], ["O", 0.1277, 0.1176, 0.9847], ["O", 0.7472, 0.2304, 0.9086], ["O", 0.3933, 0.3924, 0.9895], ["Si", 0.7174, 0.7189, 0.5039], ["O", 0.0428, 0.0369, 0.6248], ["Ge", 0.1682, 0.7372, 0.4992], ["O", 0.6977, 0.0826, 0.7081], ["O", 0.7422, 0.4354, 0.9592], ["O", 0.8217, 0.6157, 0.9219], ["Si", 0.639, 0.1534, 0.9281], ["Si", 0.0802, 0.9978, 0.4943], ["Ge", 0.8009, 0.2342, 0.8053], ["O", 0.5421, 0.1253, 0.89], ["O", 0.0858, 0.6328, 0.5275], ["O", 0.5563, 0.521, 0.4546], ["O", 0.7253, 0.7216, 0.4548], ["O", 0.2501, 0.5795, 0.9635], ["O", 0.4271, 0.0528, 0.6898], ["Si", 0.2556, 0.1942, 0.7959], ["Si", 0.5992, 0.9734, 0.5068], ["O", 0.1993, 0.1438, 0.6799], ["Si", 0.13, 0.4593, 0.6727], ["O", 0.5668, 0.976, 0.4585], ["O", 0.8371, 0.9166, 0.7688], ["O", 0.8622, 0.8787, 0.9888], ["O", 0.2065, 0.4628, 0.5724], ["Ge", 0.3648, 0.3014, 0.4979], ["O", 0.5314, 0.4654, 0.6474], ["O", 0.0534, 0.5781, 0.6869], ["O", 0.8678, 0.3643, 0.4245], ["O", 0.4248, 0.8776, 0.602], ["O", 0.3464, 0.4805, 0.7768], ["O", 0.0869, 0.8764, 0.7772], ["O", 0.8702, 0.8871, 0.4246], ["O", 0.2831, 0.746, 0.9005], ["O", 0.6887, 0.3353, 0.6983], ["O", 0.4096, 0.4448, 0.514], ["O", 0.8422, 0.6484, 0.5203], ["Ge", 0.5512, 0.5501, 0.6027], ["O", 0.728, 0.373, 0.8121], ["O", 0.1672, 0.3825, 0.7136], ["O", 0.1413, 0.1042, 0.8039], ["O", 0.9606, 0.4428, 0.549], ["O", 0.1817, 0.3243, 0.7977], ["O", 0.3402, 0.2102, 0.5422], ["O", 0.0429, 0.9215, 0.8567], ["O", 0.9475, 0.2635, 0.9558], ["Ge", 0.2138, 0.6053, 0.9111], ["O", 0.6029, 0.4552, 0.5656], ["Si", 0.3743, 0.7494, 0.7207], ["O", 0.2283, 0.7164, 0.7202], ["O", 0.9816, 0.519, 0.4681], ["Ge", 0.5798, 0.0613, 0.6719], ["Ge", 0.2051, 0.3285, 0.902], ["O", 0.8671, 0.2386, 0.7559], ["O", 0.9741, 0.7541, 0.7275], ["O", 0.3128, 0.1688, 0.7511], ["O", 0.0502, 0.3941, 0.6363], ["O", 0.6878, 0.0307, 0.9544], ["O", 0.5997, 0.6441, 0.5196], ["O", 0.668, 0.4905, 0.8813], ["Ge", 0.4183, 0.8535, 0.802], ["O", 0.2595, 0.508, 0.6535], ["Si", 0.6196, 0.4309, 0.8393], ["O", 0.257, 0.4748, 0.8836], ["O", 0.5823, 0.8832, 0.8127], ["O", 0.3006, 0.9211, 0.83]]}, "definitions": "The barrier for holes is the channel's valence edge less the insulator's, and that for electrons is the insulator's conduction edge less the channel's. By our own rule, the glass's valence edge passes over one filled level for every 20 anions, which in oxides usually puts it 0.2 to 0.7 eV under the highest, and with nitrogen can put it further. Its conduction edge passes over up to as many empty levels that are spread over fewer than ten atoms.", "notes_on_the_results": {"why_null": "Most of this design's stacks have no gap, so charge can cross their interfaces and pin the line-up. The mean barriers are left null, as are those of each stack with no gap."}, "run_times": ["r²SCAN and HSE06 on the channel's crystal in our DFT code (8 atoms): 26 s on 16 vCPUs (Intel Xeon).", "melt, quench and vibrations of the glass with PET-MAD, 6 runs (114 atoms): 2,387 to 2,602 s each on 4 vCPUs (AMD EPYC).", "r²SCAN relaxation of the glass in our DFT code, 6 runs (114 atoms): 89 to 183 s each on 16 vCPUs (AMD EPYC).", "levels of the glass in our DFT code, once with HSE06 and twice with dielectric-dependent PBE0, 6 runs (114 atoms): 333 to 648 s each on 16 vCPUs (AMD EPYC, Intel Xeon).", "melt and quench of the insulator on the channel with PET-MAD, 10 runs (230 atoms): 925 to 3,990 s each on 16 vCPUs (AMD EPYC).", "r²SCAN relaxation of the stack in our DFT code, 10 runs (230 atoms): 112 to 563 s each on 16 vCPUs (AMD EPYC, Intel Xeon)."]}